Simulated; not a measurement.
{"formula": "VPd3Pt", "space_group": "Cmcm", "property": "altermagnetism and spin splitting", "method": {"name": "r²SCAN", "program": "dft", "known_error": "Its classing of a given order agreed with a second analysis for all 137 antiferromagnets in our tests, so it is as sure as the calculated order and structure."}, "notes": ["The values leave out spin–orbit coupling.", "The remaining notes are on the crystal's structure and ground state.", "r²SCAN can give a metal moments that are too large, or that the real one lacks, and can choose the wrong order."], "values": {"is_altermagnet": false, "largest_spin_moment_within_a_sphere_μB": 1.54}, "structure": {"cell": {"a": 3.877, "b": 19.63, "c": 3.852}, "sites": [["V", "4c", 0, 0.1509, 0.25], ["Pd", "4c", 0, 0.551, 0.25], ["Pd", "4c", 0, 0.7505, 0.25], ["Pd", "4c", 0, 0.9466, 0.25], ["Pt", "4c", 0, 0.3507, 0.25]], "relaxed_in": "r²SCAN", "starting_structure": "a calculated one from the Alexandria database"}, "ground_state": {"method": "r²SCAN", "program": "dft", "energy_above_hull_meV_per_atom": 15, "magnetic_order": "antiferromagnetic"}, "notes_on_the_results": {"notes": ["In the calculated order, spins are opposed in all of the V–V pairs at 3.85 Å and in all at 3.88 Å. The real crystal's pattern can be another.", "It isn't an altermagnet, since a translation takes one spin's atoms to the other's, which makes the two spins' bands the same at every k-point. None of the orders that were searched is one."]}}